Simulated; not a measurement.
{"formula": "PdAu3Al", "space_group": "C2/m", "property": "optical response and colour of a metal", "method": {"name": "r²SCAN", "program": "dft", "known_error": "In our tests on 21 metals, its reflectance near 633 nm missed the measured one by 4 percentage points in the median, but by 19 to 28 in copper, TiN and AuAl₂, and in an earlier test by 38 in VN."}, "notes": ["The spectrum is that of independent particles, without local fields or spin–orbit coupling. The free electrons' damping isn't calculated, but taken as 0.1 eV. The transitions between bands are smeared by 0.1 eV, and their lifetimes, which would smooth peaks and dips, are left out.", "A reflectance is a flat surface's at normal incidence, and the colour is that of its mirror reflection in daylight. They and ε are means over polarisations. The film is free-standing and has that mean ε, and the sunlight is AM1.5G. The sphere is far smaller than the wavelength, and a value for a range is a mean over photon energy.", "r²SCAN puts the filled d bands of Au too high, so any transitions from them begin too low, in a true metal by some tenths of an eV.", "The lowest plasmon is taken as the first energy at which ε₁ rises through zero with an ε₂ under 2, or under 5 if that zero is sharp."], "structure": {"cell": {"a": 12.047, "b": 2.94, "c": 9.361, "beta": 98.55}, "sites": [["Pd", "4i", 0.041, 0, 0.162], ["Au", "4i", 0.1161, 0, 0.4601], ["Au", "4i", 0.2549, 0, 0.7317], ["Au", "4i", 0.3504, 0, 0.0401], ["Al", "4i", 0.4364, 0, 0.3185]], "relaxed_in": "r²SCAN", "starting_structure": "a calculated one from the Alexandria database"}, "values": {"unscreened_plasma_energy_of_free_electrons_eV": 5.72, "least_unscreened_plasma_energy_over_polarisations_eV": 5.34, "polarisation_of_plasmon_and_onset": "none, as they are those of the mean ε", "lowest_plasmon_eV": null, "interband_onset_eV": null, "reflectance_percent": {"450 nm": 55, "550 nm": 62, "633 nm": 69, "650 nm": 71}, "permittivity_at_633_nm": {"ε1": -11, "ε2": 12}, "interband_ε2": {"0.5 eV": 135, "0.75 eV": 77, "1 eV": 40, "1.25 eV": 25, "1.5 eV": 16, "2 eV": 11, "3 eV": 8.6, "5 eV": 5.2}, "plasmonic_quality_−ε1/ε2_at_633_nm": 0.99, "colour_CIELAB": {"L*": 83, "a*": 2, "b*": 7, "C*": 7}, "sunlight_absorbed_by_an_opaque_piece_percent": 27, "daylight_through_a_10_nm_film_percent": 33, "width_of_hyperbolic_range_eV": 0.0, "absorption_of_a_small_sphere_in_water_um2_per_um3": {"400 to 700 nm": 23, "700 to 1350 nm": 3.0}, "mean_interband_ε2_from_800_to_2500_nm": 52}, "ground_state": {"method": "r²SCAN", "program": "dft", "energy_above_hull_meV_per_atom": 52, "magnetic_order": "none"}, "notes_on_the_results": {"notes": ["The free electrons' plasma energy is 5.72 eV (5.9 along b, 5.9 at 23° from a and 5.3 at 15° from c). The mean ε₁ first rises through zero at 5.44 eV, but with an ε₂ of 5.1 that is too damped to count as a plasmon. The mean ε has no plasmon up to 24 eV.", "The mean ε₂ of the transitions between bands is already over 1 at 0.3 eV, the lowest energy that is looked at, so no onset is given.", "At 633 nm, depending on the polarisation, the reflectance runs from 68 to 71%, a contrast of 3 points.", "The absorption of a small sphere of it in water has no strong, clear peak between 0.5 and 5 eV, but rises to 75 μm² per μm³ by 5 eV. The sphere's plasmon needs ε₁ near −3.5 and a small ε₂.", "From 4.89 eV to 6.58 eV, ε₁ is negative for one polarisation and positive for another, and that is the widest of several such stretches. But to count as hyperbolic it has to be larger in size than ε₂ in both, and no such range is 0.05 eV wide. Within that stretch it comes nearest at 5.91 eV, where ε is −0.44 + 5.0i at 16° from c and 0.41 + 4.7i at 25° from a."]}, "run_times": {"this_property": ["r²SCAN single point with independent-particle optics (10 atoms, 400 k-points, 141 bands, k·p interpolation between the k-points): 65 s on 16 vCPUs (AMD EPYC)."]}}